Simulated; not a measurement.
{"formula": "NbOsTe4", "space_group": "Pmn2_1", "property": "plasma frequency and Fermi velocity", "method": {"name": "r²SCAN+rVV10", "program": "The DFT code and BoltzTraP2 26.3.1", "known_error": "In our tests on 28 metals, its plasma frequencies missed the measured ones by 13% in the median and were mostly too high, most of all in the magnets Fe and FeSn, at 1.7 and 2.6 times the measured."}, "notes": ["BoltzTraP2 interpolated the bands from 1098 irreducible k-points. The sums over the Fermi surface are at 300 K, without spin–orbit coupling. The plasma frequency is Drude's, unscreened. All electrons are taken to have one mean free path λ, which isn't calculated. Correlations that make electrons heavier are left out."], "structure": {"cell": {"a": 3.772, "b": 12.467, "c": 13.303}, "sites": [["Os", "2a", 0, 0.0368, 0], ["Os", "2a", 0, 0.2687, 0.4857], ["Nb", "2a", 0, 0.5526, 0.0036], ["Nb", "2a", 0, 0.7823, 0.4864], ["Te", "2a", 0, 0.0715, 0.3942], ["Te", "2a", 0, 0.1689, 0.8421], ["Te", "2a", 0, 0.3424, 0.1032], ["Te", "2a", 0, 0.3975, 0.6476], ["Te", "2a", 0, 0.5725, 0.3911], ["Te", "2a", 0, 0.6906, 0.8482], ["Te", "2a", 0, 0.8398, 0.09], ["Te", "2a", 0, 0.9243, 0.6373]], "relaxed_in": "r²SCAN+rVV10", "starting_structure": "a calculated one from the Materials Project"}, "values": {"plasma_frequency_eV": 1.67, "rms_fermi_velocity_1e5_m_per_s": 2.79, "resistivity_times_mean_free_path_1e-16_ohm_m2": 53.8, "lowest_plasma_frequency_eV": 0.92, "highest_plasma_frequency_eV": 2.54, "resistivity_times_mean_free_path_along_best_axis_1e-16_ohm_m2": 25.4, "resistivity_times_mean_free_path_along_worst_axis_1e-16_ohm_m2": 148}, "ground_state": {"method": "r²SCAN+rVV10", "program": "dft", "energy_above_hull_meV_per_atom": 20, "magnetic_order": "none"}, "notes_on_the_results": {"notes": ["The plasma frequency is 2.54 eV along a, 1.04 along b and 0.92 along c, with a root mean square of 1.67. On their own k-mesh, these sums have 0.36 states per eV and atom at the Fermi level.", "The resistivity times λ is 25.4 × 10⁻¹⁶ Ω m² along a, 104 along b and 148 along c, with a harmonic mean of 53.8."]}, "run_times": {"this_property": ["r²SCAN+rVV10 single point with band energies, 10 runs (24 atoms, 108 k-points): from 55 s (bands at 76 k-points) to 4.9 min (bands at 320 k-points) on 16 vCPUs (AMD EPYC), summing to 30 min.", "BoltzTraP2, band interpolation and Boltzmann transport, 5 runs (24 atoms, 10 bands): from 3 s (32 irreducible k-points) to 7 s (1,098 irreducible k-points) on 4 vCPUs (AMD EPYC), summing to 19 s.", "Together these used 8.1 vCPU-hours."]}}